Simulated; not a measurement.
{"material": "amorphous SiO₂/largely crystalline HfO₂ with an oxide layer of 75% Al and 25% Ca", "family": "dipole layers between amorphous silica and largely crystalline hafnia", "design": {"dopant": "Ca", "codopant": "Al", "share": 75}, "added_cations_1e14_per_cm2": {"Al": 5.44, "Ca": 1.81}, "method": "Learned potentials made this structure. NEP89 quenched the two films, and PET-MAD relaxed them, and then, with every mass set to 25 u, melted the middle of the stack at 5000 K, held it at 3200 K for 4.5 ps, cooled it to 1400 K in 9 ps and then to 100 K, and relaxed it. r²SCAN at 500 eV (PAW, Γ point, dipole correction) then relaxed it for up to 12 steps, towards 0.12 eV/Å. Atoms tagged 0 stayed where the potentials put them, and those tagged 2 moved as one body. The undoped stacks' and crystalline oxides' values were calculated beforehand in the DFT code, with the same PAW files. A threshold shift is the vacuum step of a blank, which is the same stack with a layer of HfO₂, less this stack's.", "check_against_measurements": "This method missed its check: for six elements, differences between mean shifts were 0.32 V off, where 0.25 was allowed and predicting no change gives 0.44. That supports a large change's direction, and not its size. The other quantities are unchecked. Measured with Al alone, in other stacks: +40 mV for each 10¹⁴/cm² (Suarez-Segovia et al., IEEE Electron Device Letters), and +0.12 V for 0.56 nm of its oxide (Zheng et al., IEEE Transactions on Electron Devices, 2022). No measured shift was compared for Ca.", "limits": "There is no silicon channel, gate metal or fixed charge, and the layer was put at the interface by hand. The potentials have no explicit long-range electrostatics. PET-MAD's energies favour large dipoles more than r²SCAN's do, so it probably exaggerates differences between layers. The slab's free faces can set its gap. The melt's height is fixed by an assumed volume for each oxide, which the added thickness mostly repeats.", "note": "This is one small glass. Its step scatters from glass to glass by 0.6 to 1.2 V, depending on the layer, so only the mean of many is a prediction. A state's shares are as the DFT code divides it among the atoms, and another division would give other shares.", "zero_of_the_shifts": "The blank only adds HfO₂ to HfO₂, which should shift nothing, yet its vacuum step lies 0.26 ± 0.05 V from that of the stack with no layer, for an unknown cause. So the zero of these shifts is unsure by about that much, and those from the blank were mostly more negative than the measured ones. This layer's mean shift is negative from the blank and positive from the stack with no layer, so the calculation doesn't show which way it moves a threshold.", "threshold_shift_of_all_cells_V": {"mean": -0.211, "standard_error": 0.076, "cells": 126, "mean_from_the_stack_with_no_layer": 0.06}, "r2SCAN": {"vacuum_step_hafnia_less_silica_eV": -1.952, "slab_gap_eV": 3.547, "highest_filled_state_shares": {"Si": 0.01, "O": 0.94, "Hf": 0.01, "Ca": 0.0, "Al": 0.04}, "lowest_empty_state_shares": {"Si": 0.0, "O": 0.4, "Hf": 0.6, "Ca": 0.0, "Al": 0.0}, "threshold_shift_V": 0.559, "largest_force_left_eV_per_angstrom": 0.117, "dopants": {"Al": {"effective_coordination_number": 3.83, "oxygen_bond_angstrom": 1.769, "share_of_its_oxygens_on_Si": 0.37, "share_of_its_oxygens_on_Hf": 0.53}, "Ca": {"effective_coordination_number": 4.04, "oxygen_bond_angstrom": 2.314, "share_of_its_oxygens_on_Si": 0.44, "share_of_its_oxygens_on_Hf": 0.56}}, "Si_O_Si_bridges": 44, "oxygens_on_one_Si": 8, "O_O_bonds": 0}, "structure_from_the_learned_potentials": {"cell_angstrom": [10.5, 10.5, 28.0], "elements": "Si O O O O O O O O O Si Si O Si O O O O O Si O O Si Si Si O O Si O O O O O Si Si Si Si O O O Si O Si O O Si O Si O O O O O O O Si Si O O Si O Si Si O O Si O O O O O Si Hf Hf O Hf Hf O O O Hf O Hf O O O O O O O O O O O Hf Hf O O O O O O O O O O O Hf O O O Hf O Hf Hf O Hf O O Hf O Hf Hf O O Hf O O Hf O O Hf Hf O Hf O O O Hf O Hf O O Hf O O O O O Ca Al O Al O O O O Ca Al Al Al O Al", "tags": "0100100000001111101000011001101000111101010101101010101100100110000111101112121222122222222111221122211212211212121112121222111221112121111212211111111111111111111", "positions_angstrom": [[1.001, 0.464, 6.032], [0.638, 9.333, 9.846], [0.733, 9.462, 5.405], [10.414, 1.648, 5.69], [9.563, 8.881, 11.991], [9.079, 9.995, 8.369], [3.467, 5.588, 7.244], [7.79, 6.24, 5.044], [2.524, 7.428, 5.419], [0.857, 7.606, 7.357], [3.625, 1.691, 6.495], [9.263, 5.832, 5.626], [10.368, 1.326, 9.796], [2.669, 0.513, 15.114], [7.446, 10.131, 13.712], [9.563, 3.385, 11.321], [7.342, 4.672, 12.231], [1.061, 4.887, 7.593], [1.991, 1.462, 13.97], [0.24, 6.236, 7.986], [2.949, 3.075, 6.982], [9.174, 3.035, 7.723], [0.988, 7.881, 5.754], [8.574, 4.696, 11.226], [2.505, 3.767, 10.998], [4.939, 6.402, 5.096], [7.831, 2.153, 5.666], [2.206, 1.108, 12.344], [0.355, 6.352, 9.563], [4.55, 7.909, 7.176], [4.786, 1.765, 9.904], [6.599, 3.22, 7.723], [0.977, 0.293, 7.638], [2.572, 4.368, 7.856], [9.18, 1.93, 10.733], [0.04, 10.494, 8.907], [0.594, 6.194, 11.154], [7.29, 9.234, 10.355], [10.41, 6.859, 5.034], [5.574, 8.387, 12.112], [3.802, 6.824, 6.211], [7.894, 2.166, 9.769], [9.294, 2.764, 6.1], [8.086, 4.725, 9.625], [5.089, 1.95, 5.828], [5.678, 8.556, 10.562], [2.7, 3.988, 9.409], [7.906, 3.385, 8.7], [3.993, 3.547, 11.612], [3.947, 0.714, 7.729], [6.221, 2.084, 12.102], [9.305, 6.053, 7.251], [1.415, 10.238, 12.129], [6.349, 5.993, 7.206], [1.658, 5.027, 11.541], [4.772, 2.099, 11.487], [7.565, 9.588, 8.7], [6.233, 4.165, 5.269], [1.233, 7.575, 11.709], [6.339, 5.727, 5.599], [6.504, 0.295, 8.474], [4.961, 0.479, 8.962], [0.55, 9.032, 11.446], [2.498, 0.951, 5.584], [7.126, 8.416, 7.68], [6.422, 2.822, 6.136], [9.533, 4.225, 5.374], [9.59, 5.891, 11.673], [5.692, 7.28, 9.533], [8.109, 2.807, 14.169], [4.673, 9.638, 9.855], [5.906, 7.376, 7.911], [1.775, 3.275, 18.708], [8.935, 3.017, 18.784], [8.489, 1.121, 18.354], [8.784, 7.054, 22.537], [5.287, 7.894, 18.813], [1.781, 8.309, 20.953], [3.614, 9.453, 19.375], [1.784, 0.334, 21.148], [3.533, 9.721, 21.437], [5.283, 8.309, 20.955], [6.969, 5.341, 17.334], [0.036, 5.905, 22.961], [3.533, 3.098, 22.908], [8.784, 5.582, 21.151], [0.033, 8.344, 22.91], [5.282, 3.058, 20.952], [7.029, 3.097, 22.907], [7.033, 8.347, 22.912], [3.535, 0.658, 22.961], [4.052, 1.12, 15.758], [3.56, 6.885, 18.932], [9.563, 0.924, 15.583], [3.534, 4.47, 21.437], [0.033, 9.719, 21.439], [0.012, 4.223, 19.322], [6.711, 1.187, 15.848], [0.034, 3.096, 22.906], [7.032, 0.657, 22.966], [1.784, 3.059, 20.952], [6.978, 9.392, 19.306], [8.446, 3.723, 17.015], [3.534, 5.907, 22.964], [10.409, 7.124, 18.822], [8.782, 8.309, 20.955], [5.285, 0.333, 21.147], [10.212, 0.214, 17.402], [5.473, 1.109, 18.279], [5.282, 5.584, 21.148], [2.422, 8.874, 17.231], [7.033, 9.72, 21.441], [0.238, 2.124, 17.953], [1.785, 7.054, 22.535], [5.052, 2.926, 18.903], [8.574, 6.602, 17.192], [6.987, 10.486, 17.533], [8.782, 0.333, 21.152], [2.994, 9.491, 14.657], [5.284, 1.804, 22.535], [1.661, 6.165, 17.614], [8.783, 1.805, 22.537], [5.283, 7.054, 22.537], [7.032, 5.908, 22.961], [3.557, 4.286, 19.251], [3.628, 0.071, 17.754], [5.297, 9.267, 17.19], [0.034, 0.657, 22.962], [1.784, 1.806, 22.535], [8.654, 9.299, 17.235], [0.228, 9.67, 19.121], [1.775, 7.896, 18.884], [7.032, 4.47, 21.436], [1.714, 0.611, 16.433], [0.034, 4.47, 21.436], [3.142, 1.759, 18.755], [6.967, 3.93, 19.167], [8.818, 0.935, 11.906], [8.627, 7.96, 18.822], [1.786, 5.584, 21.145], [10.445, 6.294, 16.581], [3.529, 8.348, 22.907], [8.782, 3.059, 20.953], [3.505, 5.557, 17.092], [6.991, 6.79, 19.097], [5.232, 3.696, 17.03], [2.302, 3.805, 16.857], [5.328, 3.312, 14.283], [3.254, 6.697, 15.515], [5.396, 9.086, 14.123], [6.652, 3.393, 13.187], [5.336, 6.462, 17.243], [8.162, 9.856, 12.111], [0.548, 7.808, 15.563], [7.182, 5.257, 15.378], [3.815, 0.944, 12.208], [1.732, 2.386, 11.475], [0.714, 2.741, 15.554], [5.351, 2.418, 15.701], [8.496, 4.164, 15.251], [8.076, 1.057, 14.631], [10.166, 4.749, 15.305], [2.269, 8.12, 15.601]]}, "structure_after_r2SCAN": {"cell_angstrom": [10.5, 10.5, 28.0], "elements": "Si O O O O O O O O O Si Si O Si O O O O O Si O O Si Si Si O O Si O O O O O Si Si Si Si O O O Si O Si O O Si O Si O O O O O O O Si Si O O Si O Si Si O O Si O O O O O Si Hf Hf O Hf Hf O O O Hf O Hf O O O O O O O O O O O Hf Hf O O O O O O O O O O O Hf O O O Hf O Hf Hf O Hf O O Hf O Hf Hf O O Hf O O Hf O O Hf Hf O Hf O O O Hf O Hf O O Hf O O O O O Ca Al O Al O O O O Ca Al Al Al O Al", "tags": "0100100000001111101000011001101000111101010101101010101100100110000111101112121222122222222111221122211212211212121112121222111221112121111212211111111111111111111", "positions_angstrom": [[1.001, 0.464, 6.032], [0.642, 9.302, 9.816], [0.733, 9.462, 5.405], [10.414, 1.648, 5.69], [9.562, 8.85, 11.957], [9.079, 9.995, 8.369], [3.467, 5.588, 7.244], [7.79, 6.24, 5.044], [2.524, 7.428, 5.419], [0.857, 7.606, 7.357], [3.625, 1.691, 6.495], [9.263, 5.832, 5.626], [10.371, 1.309, 9.799], [2.59, 0.41, 15.067], [7.4, 10.067, 13.652], [9.552, 3.35, 11.345], [7.333, 4.633, 12.253], [1.061, 4.887, 7.593], [1.939, 1.387, 13.934], [0.24, 6.236, 7.986], [2.949, 3.075, 6.982], [9.174, 3.035, 7.723], [0.988, 7.881, 5.754], [8.565, 4.664, 11.245], [2.51, 3.75, 10.987], [4.939, 6.402, 5.096], [7.831, 2.153, 5.666], [2.201, 1.072, 12.308], [0.329, 6.344, 9.568], [4.55, 7.909, 7.176], [4.758, 1.748, 9.9], [6.599, 3.22, 7.723], [0.977, 0.293, 7.638], [2.572, 4.368, 7.856], [9.173, 1.905, 10.728], [0.041, 10.483, 8.903], [0.582, 6.163, 11.153], [7.273, 9.22, 10.35], [10.41, 6.859, 5.034], [5.52, 8.362, 12.081], [3.802, 6.824, 6.211], [7.897, 2.156, 9.76], [9.294, 2.764, 6.1], [8.083, 4.708, 9.645], [5.089, 1.95, 5.828], [5.662, 8.538, 10.538], [2.713, 3.989, 9.406], [7.906, 3.385, 8.7], [3.99, 3.529, 11.613], [3.947, 0.714, 7.729], [6.22, 2.055, 12.066], [9.305, 6.053, 7.251], [1.423, 10.201, 12.085], [6.349, 5.993, 7.206], [1.648, 4.995, 11.54], [4.761, 2.079, 11.478], [7.565, 9.588, 8.7], [6.233, 4.165, 5.269], [1.234, 7.544, 11.701], [6.339, 5.727, 5.599], [6.504, 0.295, 8.474], [4.96, 0.471, 8.952], [0.55, 8.995, 11.412], [2.498, 0.951, 5.584], [7.126, 8.416, 7.68], [6.422, 2.822, 6.136], [9.533, 4.225, 5.374], [9.586, 5.857, 11.688], [5.688, 7.258, 9.525], [8.05, 2.721, 14.15], [4.667, 9.623, 9.828], [5.906, 7.376, 7.911], [1.671, 3.129, 18.651], [8.833, 2.872, 18.737], [8.392, 0.982, 18.298], [8.675, 6.895, 22.48], [5.176, 7.753, 18.754], [1.671, 8.149, 20.896], [3.504, 9.311, 19.316], [1.674, 0.175, 21.091], [3.424, 9.562, 21.38], [5.174, 8.15, 20.898], [6.866, 5.218, 17.293], [-0.073, 5.745, 22.904], [3.424, 2.938, 22.851], [8.674, 5.423, 21.094], [-0.076, 8.185, 22.853], [5.172, 2.899, 20.894], [6.92, 2.937, 22.85], [6.923, 8.188, 22.855], [3.425, 0.498, 22.904], [3.985, 0.997, 15.7], [3.452, 6.741, 18.884], [9.491, 0.818, 15.536], [3.424, 4.31, 21.38], [-0.076, 9.56, 21.382], [-0.09, 4.076, 19.273], [6.636, 1.073, 15.796], [-0.075, 2.937, 22.849], [6.923, 0.498, 22.909], [1.674, 2.9, 20.895], [6.869, 9.259, 19.244], [8.35, 3.61, 16.987], [3.425, 5.748, 22.907], [10.292, 6.998, 18.739], [8.673, 8.15, 20.898], [5.176, 0.174, 21.09], [10.112, 0.08, 17.335], [5.381, 0.972, 18.239], [5.173, 5.424, 21.091], [2.327, 8.735, 17.178], [6.924, 9.56, 21.384], [0.136, 1.985, 17.902], [1.676, 6.895, 22.478], [4.946, 2.786, 18.849], [8.443, 6.512, 17.124], [6.887, 10.358, 17.473], [8.673, 0.173, 21.095], [2.9, 9.386, 14.609], [5.175, 1.645, 22.478], [1.546, 6.016, 17.579], [8.674, 1.646, 22.48], [5.174, 6.895, 22.48], [6.922, 5.749, 22.904], [3.45, 4.14, 19.202], [3.539, -0.065, 17.7], [5.196, 9.137, 17.134], [-0.075, 0.498, 22.905], [1.675, 1.647, 22.478], [8.55, 9.179, 17.168], [0.12, 9.529, 19.068], [1.669, 7.76, 18.825], [6.923, 4.311, 21.379], [1.639, 0.494, 16.386], [-0.075, 4.311, 21.379], [3.051, 1.622, 18.698], [6.865, 3.797, 19.128], [8.816, 0.889, 11.886], [8.509, 7.835, 18.757], [1.677, 5.425, 21.088], [10.335, 6.209, 16.55], [3.42, 8.189, 22.85], [8.673, 2.899, 20.896], [3.387, 5.43, 17.039], [6.882, 6.655, 19.055], [5.144, 3.549, 16.984], [2.216, 3.662, 16.808], [5.254, 3.197, 14.232], [3.111, 6.561, 15.476], [5.326, 9.099, 14.053], [6.608, 3.352, 13.177], [5.224, 6.322, 17.202], [8.155, 9.812, 12.07], [0.443, 7.718, 15.539], [7.082, 5.117, 15.346], [3.814, 0.92, 12.212], [1.748, 2.354, 11.44], [0.639, 2.649, 15.481], [5.271, 2.297, 15.642], [8.422, 4.061, 15.235], [8.01, 0.974, 14.582], [10.078, 4.648, 15.297], [2.168, 8.013, 15.538]]}, "run_times": ["melt and quench of 2 cells with the learned potential PET-MAD, 64 runs (163 atoms): 1,989 to 5,285 s each on 4 vCPUs (AMD EPYC, Intel Xeon).", "r²SCAN relaxation, 127 runs (163 atoms): 100 to 832 s each on 16 vCPUs (AMD EPYC, Intel Xeon).", "HSE06 single point, 4 runs (163 atoms): 403 to 799 s each on 16 vCPUs (AMD EPYC, Intel Xeon)."]}